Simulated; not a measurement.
{"formula": "Sr3TiMo2O9", "space_group": "C2", "property": "refractive index and optical absorption", "method": {"name": "r²SCAN+U by independent particles, moved to HSE06's gap, without excitons, local fields, phonons or spin–orbit coupling", "program": "dft", "known_error": "We have no test on magnets, and in our tests on 54 other crystals with direct gaps over 1.2 eV, it missed the refractive index measured below the gap by 3% on average."}, "notes": ["Those differ slightly, which adds to the error of any difference between the runs, and can by itself fail a check.", "In a magnet one shift for all transitions is crude, and those within an ion's own shell, which colour many such crystals, are missing.", "The onsets share the error of HSE06's gap. In our one test on a magnet of a 4d or 5d metal HSE06's gap was about 2 eV wider than the measured one, and in 44 magnetic insulators of 3d metals it missed by 0.7 eV on average.", "The remaining notes are on the crystal's structure and ground state.", "The gap in r²SCAN+U may be too narrow, but a U on Mo or W can also open a gap in a crystal that is really a metal.", "r²SCAN+U can choose the wrong magnetic order, or give one to a crystal that really has none.", "With a U, an order of the d orbitals can distort a crystal far more than it really does."], "caution": "Some of these results are doubtful; see the notes after them.", "structure": {"cell": {"a": 9.69, "b": 5.657, "c": 6.905, "beta": 90.84}, "sites": [["Sr", "2a", 0, 0, 0], ["Sr", "4c", 0.1676, 0.4997, 0.6628], ["Ti", "2b", 0, 0.0013, 0.5], ["Mo", "4c", 0.1659, 0.4995, 0.1687], ["O", "2a", 0, 0.5075, 0], ["O", "4c", 0.0793, 0.2364, 0.336], ["O", "4c", 0.0807, 0.746, 0.3377], ["O", "4c", 0.1675, 0.9919, 0.6615], ["O", "4c", 0.2479, 0.2588, 0.9975]], "relaxed_in": "r²SCAN+U (U = 1.4 eV on Ti and 2.7 eV on Mo)", "starting_structure": "a guess, made by putting other elements into another crystal's structure, and relaxing or resizing it with learned potentials"}, "values": {"refractive_index_at_long_wavelengths": 2.61, "electronic_permittivity": 6.87, "refractive_index_at_589_nm": 1.6, "refractive_index_at_589_nm_by_polarisation": {"at 37° from a": 0.73, "along b": 1.98, "at 36° from c": 2.11}, "birefringence_at_long_wavelengths": 0.415, "birefringence_at_589_nm": 1.377, "abbe_number": null, "onset_of_direct_absorption_at_1_per_μm_eV": 1.62, "onset_above_band_gap_eV": 0.4, "onset_of_direct_absorption_at_10_per_μm_eV": 1.67, "direct_absorption_at_589_nm_per_μm": 25, "efficiency_of_an_ideal_solar_cell_0.5_μm_thick_by_direct_absorption_percent": 22.3}, "ground_state": {"method": "r²SCAN+U", "program": "dft", "energy_above_hull_meV_per_atom": 9, "magnetic_order": "antiferromagnetic"}, "notes_on_the_results": {"notes": ["Every transition is moved up by 0.16 eV, which makes the least direct gap 1.33 eV, as in HSE06. The band gap in HSE06 is 1.22 eV, and without phonons nothing is absorbed between the two.", "The transition across r²SCAN+U's least direct gap is forbidden or nearly so: its Kane energy 2|p|²/m is under 0.01 eV. No transition at that point up to 3.0 eV higher has a mean Kane energy of 1 eV.", "The polarisations' onsets lie close together: their spread, from where one reaches 1 per μm to where all do, is 0.08 eV.", "Up to 8 eV, the mean ε₂, smoothed, has 5 peaks, of which the lowest in energy and the most prominent are 9.9 at 1.8 eV, 5.1 at 2.7 eV, 4.3 at 5.2 eV and 5.0 at 6.1 eV.", "Light of 589 nm lies above the direct gap, so the index there is the real part of a complex one, which we haven't tested and which can change fast with the wavelength. The mean index doesn't rise from 656 nm to 486, where it is 2.64 and 2.60, so it has no Abbe number.", "The mean indices, the absorption, its onsets and the efficiency are from n and k averaged over the three principal polarisations, whose permittivities are the eigenvalues of the complex tensor. The electronic permittivity is the mean of those eigenvalues in the static limit, and so needn't be the mean index squared. At 589 nm the three polarisations have indices of 0.74, 1.98 and 2.07, and coefficients 4πk/λ of 51, 12 and 12 per μm. The principal polarisations aren't all linear here, so their indices differ from those of linear ones, which give the birefringence. Where the polarisations differ much, a real film or powder can be far from their mean, depending on its grains' size and orientation. For the first polarisation, ε₁ is negative, and a flat face would reflect 66% of the light, so the coefficient says how fast light dies away inside the crystal, and not how much of a beam is absorbed. Strong transitions at lower photon energies push at least one polarisation's ε₁ near or below zero there. Local fields and those transitions' lifetimes would move and weaken that resonance, so the values at this wavelength are only rough.", "Sunlight (AM1.5G) offers 39.0 mA/cm² above the band gap of 1.22 eV, of which a film 500 nm thick on a mirror, with no reflection at its front, absorbs 26.5 by direct transitions. With only the radiative loss of a perfect absorber with that gap, a film's efficiency would be 22.3%.", "HSE06 can hold up moments and open a false gap in a compound of a 4d or 5d metal that is really a metal, as many ruthenates and molybdates are.", "The remaining notes are on the crystal's structure and ground state.", "The crystal's relaxation began in space group P-3m1 with 15 atoms in the primitive cell, and didn't keep that symmetry."]}, "run_times": {"this_property": ["HSE06 single point with band energies (30 atoms, 30 k-points, bands at 10 k-points, spin-polarised): 5.2 min on 16 vCPUs (AMD EPYC).", "PBEsol+U single point, 2 runs (30 atoms, 12 k-points, spin-polarised): 28 to 32 s each on 4 vCPUs (AMD EPYC).", "PBEsol+U search for the lowest filling of the orbitals (30 atoms, 12 k-points, spin-polarised, light settings): 3.2 min on 4 vCPUs (AMD EPYC).", "HSE06 single point with band energies (30 atoms, 30 k-points, bands at 10 k-points, spin-polarised): 21 min on 16 vCPUs (AMD EPYC).", "r²SCAN+U single point with independent-particle optics, 2 runs (30 atoms, 108 k-points, spin-polarised): 3.4 min (1 k-point for the optics, 98 empty bands) and 62 min (144 empty bands) on 16 vCPUs (AMD EPYC).", "Together these used 25 vCPU-hours."]}}